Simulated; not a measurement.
{"series": "Ni adatoms at steps of Rh", "what_changes": "the step", "about": "These values are gathered from the members' own records, and the series may have further members that aren't given here. A pair of members is compared in the methods that have both. The methods disagree on it if two put it in opposite orders, each by more than any stated margin, and it's otherwise too close to tell if one is within that margin. Signs are counted likewise. A percentage is null where the mean size is within the margin. Agreement between methods doesn't show that they're right.", "quantities": [{"quantity": "barrier for hopping along the step's foot, in eV", "methods_and_checks": ["Plane-wave PAW in the DFT code. Sites and paths were searched on a learned potential that was corrected to each member's first method, and were converged in every semilocal one, while any hybrid's values are single points. The steps lie only four to six rows apart, and wider terraces weren't tried. That, the slab's thinness and its k-mesh can each move a small value by a large part of itself. A barrier for hopping is the highest saddle on the lowest route that was found from the adatom's lowest site to a copy of it, less that site's energy. Against 5 measured barriers along steps, r²SCAN+rVV10's median error is 35% (0.27 eV), and against 10 measured Ehrlich–Schwoebel barriers it is 0.15 eV (120% of their mean size), with 0.68 eV the worst. PBEsol's are 39% and 136%, and RPBE's 30% and 98%. Always guessing the median measured value would err by 18% and 0.05 eV (44%), so both miss our marks. It was noticed afterwards that one measured descent probably counts from a trap at the step's brink. Counted so, r²SCAN+rVV10's median error falls to 0.10 eV (85%), which still misses. Real steps have kinks, at which descent can be easier."], "members": [{"member": "a B step (with a triangular microfacet) of Rh(111)", "note": "Its own record lists a doubt.", "PBEsol": 0.554, "r²SCAN+rVV10": 0.445, "RPBE": 0.46}, {"member": "a close-packed step of Rh(100)", "note": "Its own record lists a doubt.", "PBEsol": 0.707, "r²SCAN+rVV10": 0.675, "RPBE": 0.595}, {"member": "an A step (with a square microfacet) of Rh(111)", "note": "Its own record lists a doubt.", "PBEsol": 0.671, "r²SCAN+rVV10": 0.6, "RPBE": 0.564}], "agreement": {"margin": 0.02, "all methods": {"on_each_member's_sign": {"agree": 3, "disagree": 0}, "on_each_pair's_order": {"agree": 3, "disagree": 0}}, "r²SCAN+rVV10 against PBEsol": {"on_each_member's_sign": {"agree": 3, "disagree": 0}, "on_each_pair's_order": {"agree": 3, "disagree": 0}, "mean_difference": -0.0707, "mean_absolute_difference_as_percent_of_the_mean_size": 11.0, "mean_absolute_difference_in_changes_between_members_as_percent_of_their_mean_size": 50.3}, "RPBE against PBEsol": {"on_each_member's_sign": {"agree": 3, "disagree": 0}, "on_each_pair's_order": {"agree": 3, "disagree": 0}, "mean_difference": -0.104, "mean_absolute_difference_as_percent_of_the_mean_size": 16.2, "mean_absolute_difference_in_changes_between_members_as_percent_of_their_mean_size": 11.8}}}, {"quantity": "Ehrlich–Schwoebel barrier, by a hop, in eV", "methods_and_checks": ["Plane-wave PAW in the DFT code. Sites and paths were searched on a learned potential that was corrected to each member's first method, and were converged in every semilocal one, while any hybrid's values are single points. The steps lie only four to six rows apart, and wider terraces weren't tried. That, the slab's thinness and its k-mesh can each move a small value by a large part of itself. An Ehrlich–Schwoebel barrier is the descent's saddle less that of the terrace's hop. Against 5 measured barriers along steps, r²SCAN+rVV10's median error is 35% (0.27 eV), and against 10 measured Ehrlich–Schwoebel barriers it is 0.15 eV (120% of their mean size), with 0.68 eV the worst. PBEsol's are 39% and 136%, and RPBE's 30% and 98%. Always guessing the median measured value would err by 18% and 0.05 eV (44%), so both miss our marks. It was noticed afterwards that one measured descent probably counts from a trap at the step's brink. Counted so, r²SCAN+rVV10's median error falls to 0.10 eV (85%), which still misses. Real steps have kinks, at which descent can be easier."], "members": [{"member": "a B step (with a triangular microfacet) of Rh(111)", "note": "Its own record lists a doubt.", "PBEsol": 0.443, "r²SCAN+rVV10": 0.49, "RPBE": 0.342}, {"member": "a close-packed step of Rh(100)", "note": "Its own record lists a doubt.", "PBEsol": 0.338, "r²SCAN+rVV10": 0.405, "RPBE": 0.258}, {"member": "an A step (with a square microfacet) of Rh(111)", "note": "Its own record lists a doubt.", "PBEsol": 0.448, "RPBE": 0.344}], "agreement": {"margin": 0.02, "all methods": {"on_each_member's_sign": {"agree": 3, "disagree": 0}, "on_each_pair's_order": {"agree": 2, "disagree": 0, "too_close_to_tell": 1}}, "RPBE against PBEsol": {"on_each_member's_sign": {"agree": 3, "disagree": 0}, "on_each_pair's_order": {"agree": 2, "disagree": 0, "too_close_to_tell": 1}, "mean_difference": -0.095, "mean_absolute_difference_as_percent_of_the_mean_size": 23.2, "mean_absolute_difference_in_changes_between_members_as_percent_of_their_mean_size": 21.8}, "r²SCAN+rVV10 against PBEsol": {"on_each_member's_sign": {"agree": 2, "disagree": 0}, "on_each_pair's_order": {"agree": 1, "disagree": 0}, "mean_difference": 0.057, "mean_absolute_difference_as_percent_of_the_mean_size": 14.6, "mean_absolute_difference_in_changes_between_members_as_percent_of_their_mean_size": 19.0}}}, {"quantity": "Ehrlich–Schwoebel barrier, by exchange, in eV", "methods_and_checks": ["Plane-wave PAW in the DFT code. Sites and paths were searched on a learned potential that was corrected to each member's first method, and were converged in every semilocal one, while any hybrid's values are single points. The steps lie only four to six rows apart, and wider terraces weren't tried. That, the slab's thinness and its k-mesh can each move a small value by a large part of itself. An Ehrlich–Schwoebel barrier is the descent's saddle less that of the terrace's hop. Against 5 measured barriers along steps, r²SCAN+rVV10's median error is 35% (0.27 eV), and against 10 measured Ehrlich–Schwoebel barriers it is 0.15 eV (120% of their mean size), with 0.68 eV the worst. PBEsol's are 39% and 136%, and RPBE's 30% and 98%. Always guessing the median measured value would err by 18% and 0.05 eV (44%), so both miss our marks. It was noticed afterwards that one measured descent probably counts from a trap at the step's brink. Counted so, r²SCAN+rVV10's median error falls to 0.10 eV (85%), which still misses. Real steps have kinks, at which descent can be easier."], "members": [{"member": "a B step (with a triangular microfacet) of Rh(111)", "note": "Its own record lists a doubt.", "PBEsol": 0.366, "r²SCAN+rVV10": 0.322, "RPBE": 0.341}, {"member": "a close-packed step of Rh(100)", "note": "Its own record lists a doubt.", "PBEsol": 0.315, "r²SCAN+rVV10": 0.332, "RPBE": 0.325}, {"member": "an A step (with a square microfacet) of Rh(111)", "note": "Its own record lists a doubt.", "PBEsol": 0.519, "r²SCAN+rVV10": 0.463, "RPBE": 0.459}], "agreement": {"margin": 0.02, "all methods": {"on_each_member's_sign": {"agree": 3, "disagree": 0}, "on_each_pair's_order": {"agree": 2, "disagree": 0, "too_close_to_tell": 1}}, "r²SCAN+rVV10 against PBEsol": {"on_each_member's_sign": {"agree": 3, "disagree": 0}, "on_each_pair's_order": {"agree": 2, "disagree": 0, "too_close_to_tell": 1}, "mean_difference": -0.0277, "mean_absolute_difference_as_percent_of_the_mean_size": 9.8, "mean_absolute_difference_in_changes_between_members_as_percent_of_their_mean_size": 35.8}, "RPBE against PBEsol": {"on_each_member's_sign": {"agree": 3, "disagree": 0}, "on_each_pair's_order": {"agree": 2, "disagree": 0, "too_close_to_tell": 1}, "mean_difference": -0.025, "mean_absolute_difference_as_percent_of_the_mean_size": 7.9, "mean_absolute_difference_in_changes_between_members_as_percent_of_their_mean_size": 34.3}}}, {"quantity": "energy at the step's foot, from the terrace, in eV", "methods_and_checks": ["Plane-wave PAW in the DFT code. Sites and paths were searched on a learned potential that was corrected to each member's first method, and were converged in every semilocal one, while any hybrid's values are single points. The steps lie only four to six rows apart, and wider terraces weren't tried. That, the slab's thinness and its k-mesh can each move a small value by a large part of itself. It is negative where the step's foot binds the adatom more strongly than the terrace does. It wasn't checked against measurements."], "members": [{"member": "a B step (with a triangular microfacet) of Rh(111)", "note": "Its own record lists a doubt.", "PBEsol": -0.835, "r²SCAN+rVV10": -0.724, "RPBE": -0.634}, {"member": "a close-packed step of Rh(100)", "note": "Its own record lists a doubt.", "PBEsol": -0.427, "r²SCAN+rVV10": -0.389, "RPBE": -0.312}, {"member": "an A step (with a square microfacet) of Rh(111)", "note": "Its own record lists a doubt.", "PBEsol": -1.04, "r²SCAN+rVV10": -0.994, "RPBE": -0.833}], "agreement": {"margin": 0.02, "all methods": {"on_each_member's_sign": {"agree": 3, "disagree": 0}, "on_each_pair's_order": {"agree": 3, "disagree": 0}}, "r²SCAN+rVV10 against PBEsol": {"on_each_member's_sign": {"agree": 3, "disagree": 0}, "on_each_pair's_order": {"agree": 3, "disagree": 0}, "mean_difference": 0.065, "mean_absolute_difference_as_percent_of_the_mean_size": 8.5, "mean_absolute_difference_in_changes_between_members_as_percent_of_their_mean_size": 11.9}, "RPBE against PBEsol": {"on_each_member's_sign": {"agree": 3, "disagree": 0}, "on_each_pair's_order": {"agree": 3, "disagree": 0}, "mean_difference": 0.174, "mean_absolute_difference_as_percent_of_the_mean_size": 22.7, "mean_absolute_difference_in_changes_between_members_as_percent_of_their_mean_size": 15.0}}}, {"quantity": "adsorption energy at the step's foot, in eV", "methods_and_checks": ["Plane-wave PAW in the DFT code. Sites and paths were searched on a learned potential that was corrected to each member's first method, and were converged in every semilocal one, while any hybrid's values are single points. The steps lie only four to six rows apart, and wider terraces weren't tried. That, the slab's thinness and its k-mesh can each move a small value by a large part of itself. An adsorption energy is from the clean slab and the free atom, and is negative where the atom binds. Against 26 measured adsorption energies of metal atoms, nearly all on metals, r²SCAN+rVV10's median error is 26% (0.53 eV; always guessing the measured median gives 15%), and it binds too strongly in 21. That misses our mark of 10%."], "members": [{"member": "a B step (with a triangular microfacet) of Rh(111)", "note": "Its own record lists a doubt.", "PBEsol": -5.109, "r²SCAN+rVV10": -4.526, "RPBE": -3.816}, {"member": "a close-packed step of Rh(100)", "note": "Its own record lists a doubt.", "PBEsol": -5.332, "r²SCAN+rVV10": -4.81, "RPBE": -4.045}, {"member": "an A step (with a square microfacet) of Rh(111)", "note": "Its own record lists a doubt.", "PBEsol": -5.327, "r²SCAN+rVV10": -4.796, "RPBE": -4.034}], "agreement": {"margin": 0.02, "all methods": {"on_each_member's_sign": {"agree": 3, "disagree": 0}, "on_each_pair's_order": {"agree": 2, "disagree": 0, "too_close_to_tell": 1}}, "r²SCAN+rVV10 against PBEsol": {"on_each_member's_sign": {"agree": 3, "disagree": 0}, "on_each_pair's_order": {"agree": 2, "disagree": 0, "too_close_to_tell": 1}, "mean_difference": 0.545, "mean_absolute_difference_as_percent_of_the_mean_size": 10.4, "mean_absolute_difference_in_changes_between_members_as_percent_of_their_mean_size": 27.4}, "RPBE against PBEsol": {"on_each_member's_sign": {"agree": 3, "disagree": 0}, "on_each_pair's_order": {"agree": 2, "disagree": 0, "too_close_to_tell": 1}, "mean_difference": 1.29, "mean_absolute_difference_as_percent_of_the_mean_size": 24.6, "mean_absolute_difference_in_changes_between_members_as_percent_of_their_mean_size": 2.7}}}]}